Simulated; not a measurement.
{"formula": "Sr3MgP", "space_group": "Pm-3m", "property": "orbital make-up of the electronic states", "method": {"name": "r²SCAN+rVV10, with Löwdin's projections of the states", "program": "our DFT code", "known_error": "In our tests on 61 crystals, our DFT code and VASP agreed within 0.05 eV on a centre and 1 point on a share nine times in ten, but another choice of orbitals often changes a share by 10 to 60% of itself, and typically moves a centre by 0.1 eV, or by 0.3 for an early metal's d and 0.7 for a metal's p."}, "notes": ["Our DFT code projects the states on free atoms' orbitals, made orthogonal by Löwdin's method, and our own script averages over energy, so counts and shares are approximate.", "A shell's centre is the mean energy of the middle 80% of its filled states, over all its element's atoms, and its marks are the means around their 10% and 90% points. Its count includes its share of the bonds, so a formally empty shell has one too.", "Energies are from the valence-band top, and states are counted down to −17 eV. A shell may have gaps between its marks, so its centre is a mean and needn't be a level. Weight in a distant band can pull a mark far out, and the centre too.", "The shares of the highest filled and the lowest empty state are means over any states that are degenerate with them. Those within 0.3 eV can differ, since a flatter band nearby can outweigh that state.", "The empty d shell of Sr is projected on for the shares, and not for the counts.", "The d shell of Sr is wide enough to take in part of the neighbours' states, so its weight in the filled states can be too high.", "The remaining notes are on the crystal's structure and ground state.", "r²SCAN+rVV10 can choose the wrong magnetic order, or give one to a crystal that really has none."], "caution": "Some of these results are doubtful; see the notes after them.", "structure": {"cell": {"a": 5.899}, "sites": [["Sr", "3c", 0, 0.5, 0.5], ["Mg", "1a", 0, 0, 0], ["P", "1b", 0.5, 0.5, 0.5]], "relaxed_in": "r²SCAN+rVV10", "starting_structure": "a calculated one from the Alexandria database"}, "values": {"filled_shells": {"P 3p": {"electrons_per_atom": 5.0, "centre_eV": -1.96, "lower_mark_eV": -2.8, "upper_mark_eV": -1.1}}, "shares_within_0.3_eV_of_the_valence_band_top_percent": {"Sr 4d": 51, "P 3p": 6, "the rest": 42}, "shares_within_0.3_eV_of_the_conduction_band_bottom_percent": {"Sr 4d": 67, "P 3p": 2, "the rest": 31}, "shares_of_the_highest_filled_state_percent": {"Sr 4d": 12, "P 3p": 3, "the rest": 85}, "shares_of_the_lowest_empty_state_percent": {"Sr 4d": 49, "P 3p": 5, "the rest": 46}}, "ground_state": {"method": "r²SCAN+rVV10", "program": "our DFT code", "energy_above_hull_meV_per_atom": 105, "magnetic_order": "antiferromagnetic"}, "notes_on_the_results": {"notes": ["The rest of the states lies in shells that aren't named, such as most elements' outer s, or in no orbital, as between the atoms. At the valence-band top and lowest empty state it is so large that the named shells are a poor description. Most metals' empty p shells aren't projected on, so their neighbours' counts and shares take in part of that weight.", "The remaining notes are on the crystal's structure and ground state.", "In r²SCAN+rVV10, a gap as narrow as this crystal's is often half the real one, or less."]}, "run_times": {"this_property": ["Our DFT code, r²SCAN+rVV10 single point with density of states, 2 runs (10 atoms, 5×5×5 k-mesh, 8×8×8 k-mesh for the density of states, spin-polarised): 20 to 27 s each on 16 vCPUs (AMD EPYC).", "Of these, the runs added for the analysis of the shells (methods run: r²SCAN+rVV10) used 7.2 vCPU-minutes.", "Of these, the runs added for the analysis of the band edges (methods run: r²SCAN+rVV10) used 5.3 vCPU-minutes.", "A calculation may also rest on runs that weren't added for it."]}}